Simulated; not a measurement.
{"formula": "Cu2HgSiSe2S2", "space_group": "Fmm2", "property": "Seebeck coefficient against doping and temperature", "of": {"carriers": "holes"}, "method": {"name": "Boltzmann equation at a constant relaxation time, on r²SCAN's bands with spin–orbit coupling", "program": "The DFT code and BoltzTraP2 26.3.1", "known_error": "In our tests on 18 doped crystals with gaps under 1 eV in r²SCAN, it missed 76 measured coefficients by 24 μV/K in the median, and nine in ten by under 100."}, "notes": ["BoltzTraP2 interpolated the bands from 384 k-points that symmetry leaves distinct, and misses further points near the edges by about 1 meV.", "The undoped values hang on the gap, and the coefficient above all on the assumption that electrons and holes have the same relaxation time. At 300 K they hold only for a perfect crystal, since a real one's defects can outnumber so few carriers. At 300 K the coefficient can be tens of μV/K off, since the sums count no state over 18 kT from the Fermi level.", "Each mass is that of one parabolic band with as many holes and the same conductivity or Seebeck coefficient. Those are of the holes alone, and count the undoped crystal's own among them.", "The values without an axis are for grains of all orientations side by side.", "While one sign of carrier conducts, the coefficient depends on how the relaxation time changes with energy, and not on its length. The second set of values has scattering in proportion to the density of states, which in doped crystals missed measurements by more, nearly always falling short, and sometimes had the wrong sign.", "Doping only moves the Fermi level in the static crystal's bands, which is crude at 10²¹ per cm³. Phonon drag and polarons are left out, and whether the crystal can be so doped or so heated isn't calculated.", "The remaining notes are on the crystal's structure and ground state.", "r²SCAN puts Cu's and Ag's filled d levels too high, so such a compound's gap is typically 0.6 to 1.1 eV too narrow, and can close."], "caution": "Some of these results are doubtful; see the notes after them.", "values": {"net_doping_per_cm3": [1e+18, 1e+19, 1e+20, 1e+21], "seebeck_coefficient_microvolt_per_K": {"300 K": [600, 407, 236, 108], "600 K": [473, 543, 353, 178], "900 K": [-179, 265, 400, 216]}, "seebeck_coefficient_with_scattering_by_density_of_states_microvolt_per_K": {"300 K": [444, 252, 106, 34], "600 K": [-476, 266, 224, 89], "900 K": [-274, -339, 91, 135]}, "seebeck_coefficient_by_axis_microvolt_per_K": {"a": {"300 K": [668, 472, 285, 134], "600 K": [518, 579, 386, 196], "900 K": [-171, 297, 415, 222]}, "b": {"300 K": [568, 375, 210, 96], "600 K": [429, 525, 337, 173], "900 K": [-215, 214, 397, 219]}, "c": {"300 K": [602, 407, 232, 89], "600 K": [480, 525, 334, 157], "900 K": [-128, 293, 385, 202]}}, "conductivity_over_relaxation_time_1e18_per_ohm_m_s": {"300 K": [0.029, 0.28, 2.7, 24], "600 K": [0.03, 0.23, 2.3, 21], "900 K": [0.34, 0.3, 1.9, 18]}, "conductivity_over_relaxation_time_by_axis_1e18_per_ohm_m_s": {"a": {"300 K": [0.019, 0.19, 2.1, 26], "600 K": [0.03, 0.23, 2.4, 24], "900 K": [0.35, 0.33, 2.2, 21]}, "b": {"300 K": [0.04, 0.39, 3.4, 25], "600 K": [0.035, 0.26, 2.5, 21], "900 K": [0.43, 0.34, 2.0, 19]}, "c": {"300 K": [0.027, 0.27, 2.6, 21], "600 K": [0.026, 0.2, 2.0, 17], "900 K": [0.24, 0.23, 1.5, 14]}}, "undoped_seebeck_coefficient_microvolt_per_K": {"300 K": -621, "600 K": -301, "900 K": -218}, "undoped_seebeck_coefficient_with_scattering_by_density_of_states_microvolt_per_K": {"300 K": -890, "600 K": -420, "900 K": -261}, "undoped_seebeck_coefficient_by_axis_microvolt_per_K": {"a": {"300 K": -708, "600 K": -290, "900 K": -216}, "b": {"300 K": -588, "600 K": -327, "900 K": -248}, "c": {"300 K": -584, "600 K": -273, "900 K": -169}}, "undoped_conductivity_over_relaxation_time_1e18_per_ohm_m_s": {"300 K": 5.1e-05, "600 K": 0.033, "900 K": 0.38}, "undoped_conductivity_over_relaxation_time_by_axis_1e18_per_ohm_m_s": {"a": {"300 K": 4.3e-05, "600 K": 0.031, "900 K": 0.39}, "b": {"300 K": 6.6e-05, "600 K": 0.042, "900 K": 0.48}, "c": {"300 K": 4.5e-05, "600 K": 0.027, "900 K": 0.27}}, "undoped_carriers_of_each_sign_per_cm3": {"300 K": 270000000000000.0, "600 K": 2.1e+17, "900 K": 2.9e+18}, "fermi_level_below_the_valence_band_top_eV": {"300 K": [-0.1, -0.04, 0.03, 0.14], "600 K": [-0.28, -0.16, -0.04, 0.1], "900 K": [-0.41, -0.32, -0.14, 0.05]}, "conductivity_mass_in_electron_masses": {"300 K": [0.98, 0.99, 1.0, 1.2], "600 K": [1.2, 1.2, 1.2, 1.4], "900 K": [1.5, 1.5, 1.5, 1.6]}, "seebeck_mass_in_electron_masses": {"300 K": [2.3, 2.4, 2.8, 3.9], "600 K": [3.5, 3.5, 3.6, 3.9], "900 K": [3.6, 3.6, 3.6, 3.7]}, "highest_power_factor_over_relaxation_time_1e10_W_per_m_K2_s": {"300 K": 28, "600 K": 66, "900 K": 83}, "doping_at_that_power_factor_per_cm3": {"300 K": 1e+21, "600 K": 1e+21, "900 K": 1e+21}, "seebeck_coefficient_at_that_power_factor_microvolt_per_K": {"300 K": 108, "600 K": 178, "900 K": 216}, "gap_of_these_bands_eV": 0.53}, "structure": {"cell": {"a": 7.92, "b": 7.962, "c": 10.574}, "sites": [["Cu", "8b", 0.25, 0.25, 0], ["Hg", "4a", 0, 0, 0.2376], ["Si", "4a", 0, 0, 0.7272], ["Se", "8c", 0, 0.2195, 0.8681], ["S", "8d", 0.2167, 0, 0.6043]], "relaxed_in": "r²SCAN", "starting_structure": "a calculated one from the Open Quantum Materials Database"}, "ground_state": {"method": "r²SCAN", "program": "dft", "energy_above_hull_meV_per_atom": 23, "magnetic_order": "none"}, "notes_on_the_results": {"notes": ["The undoped crystal's own electrons and holes change the coefficient by 10 μV/K or more up to 10¹⁸ per cm³ at 600 K and up to 10¹⁹ at 900 K, and the second set's often at heavier doping and lower temperature too. Those values, of which some even have their sign reversed, hang on the gap, and on giving electrons and holes the same relaxation time. r²SCAN usually makes a gap too narrow. HSE06 gives these bands a gap of 1.30 eV.", "The bands have a gap of 0.53 eV, against a gap of 0.53 eV without spin–orbit coupling.", "Within 0.3 eV of their top, the valence bands have maxima at Γ (one valley), at Γ (one valley, 0.04 eV lower), at the zone-boundary point k = (0, 1, 0) (one valley, 0.09 eV lower), at Γ (one valley, 0.10 eV lower) and further off at other points. Here k is in the reciprocal axes of the conventional cell. Valleys with a barrier of under 15 meV between them count as one.", "The highest power factor is sought among the dopings of 10¹⁷ to 10²¹ per cm³ that give the coefficient the carriers' own sign, and leave the Fermi level within 0.5 eV of the gap. At 300, 600 and 900 K it is still rising at one of those limits."]}, "run_times": {"this_property": ["r²SCAN+SOC single point with band energies, 4 runs (8 atoms, 5×5×5 k-mesh): from 23 s (bands at 25 k-points) to 48 s (bands at 168 k-points) on 16 vCPUs (AMD EPYC), summing to 2.5 min.", "BoltzTraP2, band interpolation and Boltzmann transport (8 atoms, 12 bands, 384 irreducible k-points): 21 s on 4 vCPUs (Intel Xeon).", "BoltzTraP2, band interpolation and search for valleys (8 atoms, 12 bands, 384 irreducible k-points): 18 s on 4 vCPUs (Intel Xeon).", "Together these used 43 vCPU-minutes."]}}